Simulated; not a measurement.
{"formula": "YScMg2Au4", "space_group": "R-3m", "property": "orbital make-up of the electronic states", "method": {"name": "r²SCAN, with Löwdin's projections of the states", "program": "our DFT code", "known_error": "In our tests on 61 crystals, our DFT code and VASP agreed within 0.05 eV on a centre and 1 point on a share nine times in ten, but another choice of orbitals often changes a share by 10 to 60% of itself, and typically moves a centre by 0.1 eV, or by 0.3 for an early metal's d and 0.7 for a metal's p."}, "notes": ["Our DFT code projects the states on free atoms' orbitals, made orthogonal by Löwdin's method, and our own script averages over energy, so counts and shares are approximate.", "A shell's centre is the mean energy of the middle 80% of its filled states, over all its element's atoms, and its marks are the means around their 10% and 90% points. Its count includes its share of the bonds, so a formally empty shell has one too.", "Energies are from the Fermi level, and states are counted down to −12 eV, or −17 for Y 4d and Sc 3d. A shell may have gaps between its marks, so its centre is a mean and needn't be a level. Weight in a distant band can pull a mark far out, and the centre too.", "Densities of states are of both spins, and are converged to about 5%, except beside narrow peaks and in dips. Those at the Fermi level are averaged over about 0.1 eV, so beside a steep edge they take in its tail.", "The d shells of Y and Sc are wide enough to take in part of the neighbours' states, so their weight in the filled states and at the Fermi level can be too high.", "These states are calculated without spin–orbit coupling, which would split Au 5d."], "caution": "Some of these results are doubtful; see the notes after them.", "structure": {"cell": {"a": 4.742, "c": 23.989}, "sites": [["Y", "3a", 0, 0, 0], ["Sc", "3b", 0, 0, 0.5], ["Mg", "6c", 0, 0, 0.2469], ["Au", "6c", 0, 0, 0.1275], ["Au", "6c", 0, 0, 0.3835]], "relaxed_in": "r²SCAN", "starting_structure": "a calculated one from the Alexandria database"}, "values": {"filled_shells": {"Y 4d": {"electrons_per_atom": 2.5, "centre_eV": -2.63, "lower_mark_eV": -5.9, "upper_mark_eV": -0.3}, "Sc 3d": {"electrons_per_atom": 2.0, "centre_eV": -2.46, "lower_mark_eV": -5.8, "upper_mark_eV": -0.2}, "Au 5d": {"electrons_per_atom": 9.7, "centre_eV": -5.0, "lower_mark_eV": -5.9, "upper_mark_eV": -3.9}}, "states_at_the_fermi_level_per_eV_per_atom": 0.46, "mean_states_per_eV_per_atom_in_ranges_from_the_fermi_level": {"−1.5 to 0 eV": 0.4, "−0.3 to 0 eV": 0.51, "0 to 0.3 eV": 0.43, "0 to 1.5 eV": 0.4}, "shares_at_the_fermi_level_percent": {"Sc 3d": 26, "Y 4d": 24, "Au 5d": 8, "the rest": 42}, "states_at_the_fermi_level_per_eV_per_atom_of_its_element": {"Y 4d": 0.87, "Sc 3d": 0.96, "Au 5d": 0.071}}, "ground_state": {"method": "r²SCAN", "program": "our DFT code", "energy_above_hull_meV_per_atom": 6, "magnetic_order": "none"}, "notes_on_the_results": {"notes": ["Within 1.5 eV of the Fermi level the density of states, per eV and atom and averaged over about 0.1 eV, is highest (0.56) at −0.55 eV. It stays above half of that from −1.13 to +0.93 eV. Within 1.5 eV of the Fermi level it is lowest (0.23) at the lower end of that range.", "The rest of the states lies in shells that aren't named, such as most elements' outer s, or in no orbital, as between the atoms. At the Fermi level it is so large that the named shells are a poor description. Most metals' empty p shells aren't projected on, so their neighbours' counts and shares take in part of that weight."]}, "run_times": {"this_property": ["Our DFT code, r²SCAN single point with density of states (8 atoms, 9×9×9 k-mesh, 16×16×16 k-mesh for the density of states): 25 s on 16 vCPUs (AMD EPYC)."]}}